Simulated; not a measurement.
{"formula": "Ba2ZrO4", "space_group": "I4/mmm", "property": "Seebeck coefficient against doping and temperature", "of": {"carriers": "holes"}, "method": {"name": "Boltzmann equation at a constant relaxation time, on HSE06's bands with spin–orbit coupling, as our own script fitted them to its levels and r²SCAN's", "program": "The DFT code and BoltzTraP2 26.3.1", "known_error": "In our only tests with gaps over 1 eV in r²SCAN, on three oxides and TiCoSb, whose gaps reach 2.2 eV, it fell short of all 14 measured coefficients, typically by a third."}, "notes": ["BoltzTraP2 interpolated the bands from 226 k-points that symmetry leaves distinct, and misses further points near the edges by about 1 meV.", "Each mass is that of one parabolic band with as many holes and the same conductivity or Seebeck coefficient.", "The values without an axis are for grains of all orientations side by side.", "While one sign of carrier conducts, the coefficient depends on how the relaxation time changes with energy, and not on its length. The second set of values has scattering in proportion to the density of states, which in doped crystals missed measurements by more, nearly always falling short, and sometimes had the wrong sign.", "Doping only moves the Fermi level in the static crystal's bands, which is crude at 10²¹ per cm³. Phonon drag and polarons are left out, and whether the crystal can be so doped or so heated isn't calculated.", "The remaining notes are on the crystal's structure and ground state.", "The gap in r²SCAN is typically 20 to 30% too narrow, by our tests."], "caution": "Some of these results are doubtful; see the notes after them.", "structure": {"cell": {"a": 4.196, "c": 13.475}, "sites": [["Ba", "4e", 0, 0, 0.3526], ["Zr", "2a", 0, 0, 0], ["O", "4c", 0, 0.5, 0], ["O", "4e", 0, 0, 0.1572]], "relaxed_in": "r²SCAN", "starting_structure": "a calculated one from the Materials Project"}, "values": {"net_doping_per_cm3": [1e+18, 1e+19, 1e+20, 1e+21], "seebeck_coefficient_microvolt_per_K": {"300 K": [699, 501, 306, 133], "600 K": [789, 590, 393, 201], "900 K": [834, 636, 438, 242]}, "seebeck_coefficient_with_scattering_by_density_of_states_microvolt_per_K": {"300 K": [630, 433, 239, 76], "600 K": [726, 528, 331, 144], "900 K": [780, 582, 384, 191]}, "seebeck_coefficient_by_axis_microvolt_per_K": {"a": {"300 K": [685, 487, 292, 121], "600 K": [781, 582, 385, 197], "900 K": [844, 646, 448, 256]}, "c": {"300 K": [708, 510, 314, 140], "600 K": [793, 594, 396, 203], "900 K": [829, 631, 432, 235]}}, "conductivity_over_relaxation_time_1e18_per_ohm_m_s": {"300 K": [0.016, 0.16, 1.6, 14], "600 K": [0.012, 0.12, 1.2, 11], "900 K": [0.0092, 0.092, 0.91, 8.6]}, "conductivity_over_relaxation_time_by_axis_1e18_per_ohm_m_s": {"a": {"300 K": [0.0087, 0.086, 0.84, 6.9], "600 K": [0.0059, 0.059, 0.59, 5.3], "900 K": [0.0045, 0.045, 0.45, 4.2]}, "c": {"300 K": [0.03, 0.3, 3.0, 28], "600 K": [0.024, 0.24, 2.4, 22], "900 K": [0.018, 0.18, 1.8, 17]}}, "fermi_level_below_the_valence_band_top_eV": {"300 K": [-0.15, -0.09, -0.02, 0.06], "600 K": [-0.36, -0.24, -0.12, 0.02], "900 K": [-0.59, -0.41, -0.23, -0.04]}, "conductivity_mass_in_electron_masses": {"300 K": [1.8, 1.8, 1.8, 2.0], "600 K": [2.4, 2.4, 2.4, 2.6], "900 K": [3.1, 3.1, 3.1, 3.3]}, "seebeck_mass_in_electron_masses": {"300 K": [4.9, 4.9, 5.0, 5.2], "600 K": [4.9, 4.9, 4.9, 4.9], "900 K": [4.7, 4.7, 4.7, 4.6]}, "highest_power_factor_over_relaxation_time_1e10_W_per_m_K2_s": {"300 K": 25, "600 K": 44, "900 K": 50}, "doping_at_that_power_factor_per_cm3": {"300 K": 8e+20, "600 K": 1e+21, "900 K": 1e+21}, "seebeck_coefficient_at_that_power_factor_microvolt_per_K": {"300 K": 146, "600 K": 201, "900 K": 242}, "gap_of_these_bands_eV": 4.6}, "ground_state": {"method": "r²SCAN", "program": "dft", "energy_above_hull_meV_per_atom": 0, "magnetic_order": "none"}, "notes_on_the_results": {"notes": ["The bands are r²SCAN's, corrected by a fit to HSE06's own levels at 49 k-points. Near the edges the fit misses a point that is left out of it by about 5 meV, on average.", "The bands have a gap of 4.60 eV, against a gap of 3.62 eV in r²SCAN with spin–orbit coupling.", "Within 0.3 eV of their top, the valence bands have maxima at a point near k = (0.28, 0, 0.01) (4 valleys), at the zone-boundary point k = (0.5, 0.5, 0) (2 valleys, 0.08 eV lower), at the zone-boundary point k = (0, 0, 1) (one valley, 0.18 eV lower) and at the zone-boundary point k = (0, 0, 1) (one valley, 0.28 eV lower). Here k is in the reciprocal axes of the conventional cell. Valleys with a barrier of under 15 meV between them count as one.", "The highest power factor is sought among the dopings of 10¹⁷ to 10²¹ per cm³ that give the coefficient the carriers' own sign, and leave the Fermi level within 0.5 eV of the gap. At 600 and 900 K it is still rising at one of those limits."]}, "run_times": {"this_property": ["r²SCAN+SOC single point with band energies, 3 runs (7 atoms, 72 k-points): from 14 s (bands at 48 k-points) to 28 s (bands at 150 k-points) on 16 vCPUs, summing to 62 s.", "r²SCAN+SOC single point with band energies (7 atoms, 72 k-points, bands at 12 k-points): 13 s on 4 vCPUs (AMD EPYC).", "Gaussian-process model of a hybrid's correction to the bands, 3 runs: 1 to 2 s each on 4 vCPUs (AMD EPYC), summing to 5 s.", "HSE06+SOC single point with band energies, 2 runs (7 atoms, 75 k-points, light settings): 3.1 min (bands at 16 k-points) and 5.5 min (bands at 21 k-points) on 16 vCPUs (AMD EPYC).", "BoltzTraP2, band interpolation and Boltzmann transport (7 atoms, 11 bands, 226 irreducible k-points): 7 s on 4 vCPUs (AMD EPYC).", "BoltzTraP2, band interpolation and search for valleys (7 atoms, 11 bands, 226 irreducible k-points): 3 s on 4 vCPUs (AMD EPYC).", "Together these used 2.6 vCPU-hours."]}}